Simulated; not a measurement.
{"material": "amorphous Hf₈₆Mg₁₄ oxide", "family": "amorphous high-κ oxides", "design": {"base": "Hf", "second": "Mg", "second_percent": 14, "third": null, "third_percent": 0, "fourth": null, "fourth_percent": 0, "nitrogen": 0}, "nominal_atomic_percent": {"Hf": 30.07, "Mg": 4.9, "O": 65.03}, "method": "The learned potential PET-MAD-S 1.6 cooled 6 melts of about 100 atoms (starting temperature 4300 to 4500 K) at 94 to 99 K/ps, with its pressure corrected to DFT's, to 45% of their starting temperature, and then to 300 K in a few ps. r²SCAN+rVV10 then relaxed each glass's atoms and volume at 0 K. Springs kept the hot anions from pairing. So fast a quench leaves more disorder than a real glass has, and the composition may really crystallise or unmix. VASP then calculated the cells in r²SCAN+rVV10 at one k-point, without spin. A cell counts as relaxed if no force is over 0.15 eV/Å. A learned potential proposes how the ions follow a strain or a field, and directions in which it slides are pinned. That can leave one cell's modulus a fifth too high. The moduli are Voigt's averages, an upper bound. Neighbours are counted within 1.32 times the cation's usual distance to its three nearest anions, and their means are over the cations. The mean bond length averages each kind of bond's median. The formation energy is from the elements' crystals and molecules, whose runs had their own cutoff and k-meshes, with no correction. The electrons' responses are plain r²SCAN's. The spectrum is of independent electrons on a finer mesh, with the empty bands raised by HSE06's shift. Tauc's line is fitted where α is 30,000 to 200,000 per cm, and no gap is given where it ends well below the cells' lowest transitions. The index is at 633 nm, from ε∞ in a finite field, with that spectrum's dispersion.", "check_against_measurements": {"summary": "Against measurements on dense films and bulk glasses of oxides and oxynitrides, this method's mean error, and its root-mean-square error in a change, were: density 1% low and 5% (45 cases); Young's modulus 18% low and 21% (29 cases); index 1% high and 3% (34 cases); dielectric constant κ 3% low and 37% (76 cases); Tauc gap 13% low and 23% (31 cases, and 1 with no value). Over amorphous materials of all sorts, they were 1% high and 2% for 50 bond lengths, and 1% high and 13% for 53 coordination numbers. No formation energy or thermal conductivity was compared.", "properties": {"density": {"bar": "met", "least_change_taken_as_resolved": "12%"}, "Young's modulus": {"bar": "missed, with an error in a change of 21% (23% among films), against a bar of 11% and 64% for predicting no change", "least_change_taken_as_resolved": "26%"}, "refractive index": {"bar": "missed, with an error in a change of 4.1% among films, against a bar of 3.5% and 19% for predicting no change", "least_change_taken_as_resolved": "7%"}, "dielectric constant κ": {"bar": "missed, with an error in a change of 37% (45% among films), against a bar of 15% and 90% for predicting no change", "least_change_taken_as_resolved": "57%"}, "Tauc gap": {"bar": "missed, with an error in a change of 23%, against a bar of 9% and 39% for predicting no change", "least_change_taken_as_resolved": "26%"}, "mean bond length": {"bar": "missed, with an error in a change of 2.7% among films, against a bar of 2% and 22% for predicting no change", "least_change_taken_as_resolved": "4%"}, "mean coordination number": {"bar": "missed, with an error in a change of 13% (15% among films), against a bar of 10% and 69% for predicting no change", "least_change_taken_as_resolved": "17%"}}}, "density_g_per_cm3": {"mean": 8.912, "standard_error": 0.061, "cells": 6}, "youngs_modulus_gpa": {"mean": 142.015, "standard_error": 7.811, "cells": 6}, "refractive_index": {"mean": 2.062, "standard_error": 0.01, "cells": 4}, "static_dielectric_constant": {"mean": 18.541, "standard_error": 0.637, "cells": 4}, "tauc_gap_ev": {"mean": 5.474, "standard_error": 0.035, "cells": 4}, "mean_coordination": {"mean": 6.148, "standard_error": 0.041, "cells": 6}, "mean_bond_length_angstrom": {"mean": 2.095, "standard_error": 0.002, "cells": 6}, "formation_energy_ev_per_atom": {"mean": -3.649, "standard_error": 0.005, "cells": 6}, "reuss_lower_bound_on_youngs_modulus_gpa": 127.72, "neighbours": {"Hf": {"O": {"number": 6.289, "median_distance_angstrom": 2.102}}, "Mg": {"O": {"number": 5.3, "median_distance_angstrom": 2.043}}, "O": {"Hf": {"number": 2.903, "median_distance_angstrom": 2.102}, "Mg": {"number": 0.408, "median_distance_angstrom": 2.043}}}, "spectrum": {"note": "Near and below the gap it includes the defect states that so fast a quench leaves.", "photon_energy_ev": [4.5, 5.0, 5.5, 6.0, 6.5, 7.0, 7.5, 8.0, 8.5], "epsilon_2": [0.0, 0.002, 0.048, 0.359, 1.263, 2.677, 4.128, 5.151, 5.399]}, "notes_on_the_results": {"remarks": ["HSE06's highest filled and lowest empty levels at Γ, which may be a defect's, lie 5.40, 5.06, 5.14, 5.02 eV apart in the cells. It puts the six levels on each side of the gap 1.10 eV further apart, on average, than r²SCAN does.", "Tauc's line is fitted to the cells' mean r²SCAN spectrum of independent electrons, raised by that much, where α is 30,000 to 200,000 cm⁻¹. α first reaches 10,000 cm⁻¹ at 5.65 eV and 100,000 cm⁻¹ at 6.35 eV.", "The cells' own indices are 2.071, 2.079, 2.032, 2.064, and those cells' mean density is 8.956 g/cm³."]}, "run_times": ["melt and quench on the learned potential PET-MAD-S 1.6 (with VASP's single points, to correct its pressure), 6 runs (100 atoms): 4,828 to 10,140 s each on 4 vCPUs (AMD EPYC).", "r²SCAN+rVV10 relaxation in VASP, 6 runs (100 atoms): 298 to 549 s each on 16 vCPUs (AMD EPYC, Intel Xeon).", "r²SCAN response to a field in VASP, 4 runs (100 atoms): 741 to 1,797 s each on 16 vCPUs (AMD EPYC, Intel Xeon).", "r²SCAN+rVV10 force constants in VASP, 4 runs (100 atoms): 545 to 769 s each on 16 vCPUs (AMD EPYC, Intel Xeon).", "r²SCAN+rVV10 elastic constants in VASP, 6 runs (100 atoms): 871 to 1,146 s each on 16 vCPUs (AMD EPYC, Intel Xeon).", "HSE06 levels in VASP, 4 runs (100 atoms): 164 to 418 s each on 16 vCPUs (AMD EPYC, Intel Xeon).", "r²SCAN optical spectrum in VASP, 4 runs (100 atoms): 680 to 779 s each on 16 vCPUs (AMD EPYC)."]}